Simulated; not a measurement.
{"formula": "Y3AgAl3Sn2", "space_group": "P-62m", "property": "Mössbauer parameters", "of": {"nucleus": "119Sn"}, "method": {"name": "r²SCAN", "program": "dft", "known_error": "In our tests its isomer shifts missed 27 measured ones by 0.12 mm/s on average, and its splittings were typically a quarter off, and too large for tin(II)."}, "notes": ["The parameters are for atoms at rest. Velocities are for the γ ray of 23.87 keV. The splitting has the sign of eQVzz, for the excited level's tabulated quadrupole moment Q of −132 mb (Stone, IAEA, INDC(NDS)-0833, 2021).", "The isomer shift is against CaSnO₃ or SnO₂, from the density at the nucleus by a straight line that is fitted to the measured shifts of 27 sites. How well it ranks similar crystals hasn't been tested.", "Spin–orbit coupling is left out, which can move the gradients at and beside Sn. In our tests it moved some heavy elements' by next to nothing, and Bi's in Bi₂Se₃ by over half."], "structure": {"cell": {"a": 7.303, "c": 4.389}, "sites": [["Y", "3f", 0.4014, 0, 0], ["Ag", "1a", 0, 0, 0], ["Al", "3g", 0.7722, 0, 0.5], ["Sn", "2d", "1/3", "2/3", 0.5]], "relaxed_in": "r²SCAN", "starting_structure": "a calculated one from the Alexandria database"}, "values": {"sites": {"Sn": {"isomer_shift_mm_per_s": 1.8, "quadrupole_splitting_mm_per_s": 1.21, "Vzz_1e21_V_per_m2": -14.6, "asymmetry": 0, "Vzz_axis": "along c"}}}, "ground_state": {"method": "r²SCAN", "program": "dft", "energy_above_hull_meV_per_atom": 36, "magnetic_order": "none"}, "notes_on_the_results": {"notes": ["By Löwdin's projections, Sn's valence shell holds 1.25 s and 3.07 p electrons, of which the p orbital along the axis of Vzz holds 1.16 electrons, and the two across it 0.95 each on average. These counts move charge from anions to cations, so they compare only between sites with like neighbours, and to about 0.03 electron. In our tests such counts followed large changes of a gradient, but not always those of about 10%. In a few test crystals an s electron was worth about +3.6 mm/s of shift, and a p electron −0.4."]}, "run_times": {"this_property": ["r²SCAN single point with electric field gradients (9 atoms, 2,299 k-points): 22 s on 16 vCPUs (Intel Xeon).", "r²SCAN single point with electric field gradients (9 atoms, 1,215 k-points): 22 s on 4 vCPUs (AMD EPYC).", "r²SCAN single point (9 atoms, 539 k-points): 15 s on 4 vCPUs (AMD EPYC).", "Together these used 8.3 vCPU-minutes."]}}